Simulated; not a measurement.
{"formula": "RuNbO4", "space_group": "I4_1md", "property": "surface energy and work function", "of": {"face": "(1 0 1)", "terminations": ["half a plane of Ru, with O at 0.84 Å beneath it as cut", "half a plane of Ru, with O at 0.94 Å beneath it as cut"]}, "method": {"name": "r²SCAN on a slab", "program": "dft", "known_error": "In our r²SCAN tests on four faces of Fe and Ni, work functions were 0.25 to 1.0 eV too low, and Fe's mean surface energy matched measurement; other magnets' are untested."}, "notes": ["Those differ slightly, which adds to the error of any difference between the runs, and can by itself fail a check.", "The slab was started in the crystal's magnetic order, and no other was tried at the face.", "The surface stress is rough: in our test on one face of a metal, it went from 0.8 to 1.9 N/m with the mesh and the thickness.", "The moments are sizes, for each element's outermost atoms, however deep those lie. Each is within a sphere whose radius is about 0.4 of its atom's shortest bond, so a change in that bond at the face changes the value by that alone.", "The cut leaves half of one plane on each side, and a face that ends in a whole plane can have very different values.", "The cut breaks 13.2 Ru–O (1.95 to 2.06 Å) and 3.3 Nb–O (2.06 Å) bonds per nm², for the two new faces together.", "The slab's two sides differ, so its energy and stress are their means, and any pair of numbers is in the order of the terminations.", "The slab is bare and stoichiometric. A learned potential (PET-OMat) chose its cut and starting positions, from which r²SCAN relaxed it, with its middle held. A reconstruction may have been missed, and no other thickness was tried.", "The remaining notes are on the crystal's structure and ground state.", "Without a U, r²SCAN can turn an insulating oxide or halide with moments into a metal.", "r²SCAN can give a metal moments that are too large, or that the real one lacks, and can choose the wrong order."], "caution": "Some of these results are doubtful; see the notes after them.", "values": {"mean_surface_energy_J_per_m2": 1.67, "work_function_eV": [4.63, 5.05], "mean_tensile_surface_stress_averaged_over_directions_N_per_m": 0.3, "outer_atoms_move_out_from_slab_middle_A": [{"Ru": -0.26}, {"Ru": -0.51}], "moment_within_spheres_of_topmost_atoms_μB": [{"Ru": 0.12}, {"Ru": 0.74}], "their_moment_within_spheres_in_the_crystal_μB": [{"Ru": 0.59}, {"Ru": 0.59}]}, "structure": {"cell": {"a": 6.793, "c": 5.811}, "sites": [["Ru", "4a", 0, 0, 0], ["Nb", "4a", 0, 0, 0.4724], ["O", "8b", 0, 0.2008, 0.7389], ["O", "8b", 0, 0.2126, 0.2523]], "relaxed_in": "r²SCAN", "starting_structure": "a calculated one from the Alexandria database", "slab": {"atoms": 72, "thickness_A": 13.2, "surface_cell": {"a": 5.61, "b": 11.13, "gamma": 103.5}}}, "ground_state": {"method": "r²SCAN", "program": "dft", "energy_above_hull_meV_per_atom": 18, "magnetic_order": "ferromagnetic"}, "notes_on_the_results": {"notes": ["Relaxing moves O atoms by up to 1.3 Å, so the values are of a face that has rearranged, and may no longer end as it was cut.", "Another cut of this face gives 1.68 J/m², as the mean of its two sides.", "The remaining notes are on the crystal's structure and ground state.", "The ground state leaves out spin–orbit coupling, which is strong on Ru, and can change or remove the moments, and with them the order and any gap."]}, "run_times": {"this_property": ["The learned potential PET-OMat, first guess at the structure, which DFT may not use (12 atoms): 9 s on 4 vCPUs (AMD EPYC).", "The learned potential PET-OMat, screening and relaxations of candidate slabs, 3 runs (at most 96 atoms): from 74 s (1 face) to 3.8 min (13 faces) on 16 vCPUs, summing to 7.3 min.", "r²SCAN relaxation in a fixed cell (48 atoms, 42 k-points, spin-polarised, cell with vacuum, 8 steps): 3.5 min on 16 vCPUs (AMD EPYC).", "r²SCAN single point, 2 runs (spin-polarised): 2.6 min (48 atoms, 80 k-points, cell with vacuum) and 3.1 min (24 atoms, 750 k-points) on 16 vCPUs (AMD EPYC).", "r²SCAN single point, 3 runs (12 atoms, spin-polarised): from 5.1 min (1,600 k-points) to 12 min (1,500 k-points) on 4 vCPUs (Intel Xeon), summing to 23 min.", "r²SCAN relaxation in a fixed cell, 3 runs (spin-polarised, cell with vacuum): from 1.9 min (36 atoms, 49 k-points, 8 steps) to 20 min (72 atoms, 28 k-points, 9 steps) on 16 vCPUs, summing to 25 min.", "r²SCAN single point, 3 runs (spin-polarised, cell with vacuum): from 90 s (36 atoms, 100 k-points) to 22 min (72 atoms, 50 k-points) on 16 vCPUs, summing to 26 min.", "Together these used 20 vCPU-hours.", "These runs were for 4 cuts of its faces together."]}}